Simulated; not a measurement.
{"formula": "LaTaO4", "space_group": "P2_1/c", "property": "electric field gradients and quadrupole couplings", "method": {"name": "r²SCAN", "program": "dft", "known_error": "In our tests on 74 crystals, 83 quadrupole couplings of various elements lay typically 10% from the measured ones, and within 25% four times in five, though small ones can be far off."}, "notes": ["The gradients are for atoms at rest. Vzz is the tensor's principal value of largest size. A coupling is the size of eQVzz/h, for the isotope's tabulated quadrupole moment Q (Stone, IAEA, INDC(NDS)-0833, 2021). A site's number counts its element's sites in the structure's order.", "Spin–orbit coupling is left out, which can move the gradients at and beside Ta. In our tests it moved some heavy elements' by next to nothing, and Bi's in Bi₂Se₃ by over half.", "The remaining notes are on the crystal's structure and ground state.", "In a wide-gap oxide of Ti, V, Nb, Ta, Mo or W, the gap in r²SCAN is typically 0 to 15% below the measured edge of absorption, by our tests."], "caution": "Some of these results are doubtful; see the notes after them.", "values": {"sites": {"La": {"Vzz_1e21_V_per_m2": 17.1, "asymmetry": 0.22, "Vzz_axis": "at 35° to its shortest bond (to O)", "isotope": "139La", "quadrupole_coupling_size_MHz": 85.0, "highest_NQR_line_MHz": 18.1}, "Ta": {"Vzz_1e21_V_per_m2": 10.7, "asymmetry": 0.53, "isotope": "181Ta", "quadrupole_coupling_size_MHz": 823, "highest_NQR_line_MHz": 171}, "O1": {"Vzz_1e21_V_per_m2": -2.12, "asymmetry": 0.43, "isotope": "17O", "quadrupole_coupling_size_MHz": 1.31, "highest_NQR_line_MHz": 0.38}, "O2": {"Vzz_1e21_V_per_m2": 0.83, "asymmetry": 0.56, "isotope": "17O", "quadrupole_coupling_size_MHz": 0.514, "highest_NQR_line_MHz": 0.146}, "O3": {"Vzz_1e21_V_per_m2": 2.25, "asymmetry": 0.8, "isotope": "17O", "quadrupole_coupling_size_MHz": 1.39, "highest_NQR_line_MHz": 0.38}, "O4": {"Vzz_1e21_V_per_m2": 1.76, "asymmetry": 0.21, "isotope": "17O", "quadrupole_coupling_size_MHz": 1.09, "highest_NQR_line_MHz": 0.324}}}, "structure": {"cell": {"a": 7.67, "b": 5.576, "c": 7.82, "beta": 101.42}, "sites": [["La", "4e", 0.1553, 0.2274, 0.4028], ["Ta", "4e", 0.3329, 0.7346, 0.1978], ["O", "4e", 0.1183, 0.5172, 0.1687], ["O", "4e", 0.165, -0.0099, 0.1368], ["O", "4e", 0.332, 0.6663, 0.948], ["O", "4e", 0.4473, 0.0833, 0.7894]], "relaxed_in": "r²SCAN", "starting_structure": "a measured one from the Crystallography Open Database"}, "ground_state": {"method": "r²SCAN", "program": "dft", "energy_above_hull_meV_per_atom": 0, "magnetic_order": "none"}, "notes_on_the_results": {"notes": ["Where the asymmetry is near 1, Vzz's sign and axis say little."]}, "run_times": {"this_property": ["r²SCAN single point with electric field gradients (24 atoms, 120 k-points): 10 s on 16 vCPUs (AMD EPYC)."]}}